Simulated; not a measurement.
{"formula": "CsNpSnSe3", "space_group": "P2_1/m", "property": "magnetic ground state among collinear orders", "method": {"name": "r²SCAN+rVV10", "program": "dft", "known_error": "On compounds of Ce, Yb and the actinides in our tests, it told rightly whether a magnet has a net moment or is an antiferromagnet in 29 of 41, and gave moments to 30 of 43 that have no magnetic order."}, "notes": ["The moments are spins alone, and a site's is that within a sphere whose radius is about 0.4 of its atom's shortest bond.", "A label such as Se2 counts that element's sites, in the structure's order.", "The values with spin–orbit coupling rest on a further run, with no atom moved and the spins started along c. All the others leave it out. A small change in an actinide's spin doesn't show that the coupling matters little.", "A partly filled 5f shell has several states in r²SCAN, and a calculation can end in one that is up to 0.1 eV per atom above the lowest, with another gap and another ranking of the magnetic orders.", "The moments on neptunium are the spins alone, without the orbital moment, which opposes the spin and is usually as large or larger. The real moments on neptunium, and their order, may be quite different, or they may vanish.", "r²SCAN puts the filled 5f levels of neptunium too high and the empty ones too low, so the real gap may be much wider than r²SCAN's.", "The ground state's two gaps alone don't show whether spin–orbit coupling has inverted the bands.", "With spin–orbit coupling a gap in r²SCAN+rVV10 is usually too narrow, unless the bands are inverted, so it needn't be nearer the real one than the gap without."], "caution": "Some of these results are doubtful; see the notes after them.", "values": {"magnetic_order": "ferromagnetic", "kind_of_order_is_decided_in_this_method": false, "net_moment_μB_per_formula_unit": 4.0, "magnetisation_T": 0.22, "site_moments_μB": {"Np": 3.72, "Se2": -0.04}, "with_spin_orbit": {"sizes_of_spin_moments_μB": {"Np": 3.58}, "net_spin_moment_μB_per_formula_unit": 3.88}, "without_it_on_the_same_k_points": {"sizes_of_spin_moments_μB": {"Np": 3.72}, "net_spin_moment_μB_per_formula_unit": 4.0}, "list_of_orders_from_another_structure_or_filling": [{"order": "spins opposed in half of the Np–Np pairs at 4.21 Å, half at 8.76 Å and half at 8.78 Å", "energy_meV_per_magnetic_atom": -194}, {"order": "spins opposed in none of the Np–Np pairs at 4.21 Å, none at 8.76 Å and all at 8.78 Å", "energy_meV_per_magnetic_atom": -2.1}, {"order": "spins opposed in none of the Np–Np pairs at 4.21 Å, all at 8.76 Å and all at 8.78 Å", "energy_meV_per_magnetic_atom": -1.5}, {"order": "spins opposed in none of the Np–Np pairs at 4.21 Å, all at 8.76 Å and none at 8.78 Å", "energy_meV_per_magnetic_atom": -0.2}, {"order": "parallel spins", "energy_meV_per_magnetic_atom": 0}, {"order": "spins opposed in all of the Np–Np pairs at 4.21 Å, none at 8.76 Å and all at 8.78 Å", "energy_meV_per_magnetic_atom": 12.6}]}, "structure": {"cell": {"a": 9.194, "b": 4.243, "c": 11.608, "beta": 109.53}, "sites": [["Cs", "2e", 0.231, 0.25, 0.2704], ["Np", "2e", 0.6397, 0.25, 0.1534], ["Sn", "2e", 0.1367, 0.25, 0.5605], ["Se", "2e", 0.1194, 0.25, 0.7825], ["Se", "2e", 0.5921, 0.25, 0.8939], ["Se", "2e", 0.66, 0.25, 0.4165]], "relaxed_in": "r²SCAN+rVV10", "starting_structure": "a calculated one from the Alexandria database"}, "ground_state": {"method": "r²SCAN+rVV10", "program": "dft", "energy_above_hull_meV_per_atom": 20}, "notes_on_the_results": {"notes": ["By their coarse meshes of k-points, the list's energies can be several meV off.", "The magnetic order is undecided, since an order that lay near or below parallel spins in rougher runs has no final run on this structure. The values are for the lowest that has one.", "This is the lowest state found from nine collinear starts. The list's distances and energies, per Np, are from rougher runs with fewer k-points, on the structure to which parallel spins first relaxed. With the two compared states relaxed and with the full k-points, the best other state (spins opposed in all of the pairs at 4.21 Å, all at 8.76 Å and all at 8.78 Å) lies 5.4 meV per Np higher. The list leaves out further states, from +12.6 up. In the list, the states at −1.5, −0.2, 0 and +12.6 are metals.", "Parallel spins gain 208 meV per Np in another structure, to which an opposed order led. Much of that gain may come from another filling of the f orbitals, and not from the atoms' moves.", "Another order, which lay 2.1 meV per Np below parallel spins in the rougher runs, has no final run on this state's structure. So their lead may be smaller.", "The list is from before parallel spins gained 208 meV per Np, so its differences hold much of that gain, and aren't couplings of the spins."]}}